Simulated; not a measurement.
{"step": "Ir(acac)(CO)2* → Ir(CO)2* + acac*", "abbreviations": {"acac": "acetylacetonate, C5H7O2"}, "face": "Ir(111)", "about": "Part of a network of reactions for the thermal atomic layer deposition of Ir on itself. The slab was cut from the crystal at rev-vdW-DF2's lattice (a = 3.859 Å), and is 11.1 Å thick, with its lowest 67% of atoms held. In rev-vdW-DF2's tests of this slab with Cl, CO and an adatom, a finer k-mesh than the energies' moved an energy of adsorption by up to 0.02 eV (1.0%), a wider cell (where the site was the same) by 0.05 eV (2.3%), and more held layers by 0.06 eV (2.9%), where the percentages are of those energies' mean size.", "method": "Plane-wave PAW DFT in our DFT code. rev-vdW-DF2 made the structures and vibrations, from starts that learned potentials proposed, and r²SCAN+rVV10, optB88-vdW and RPBE are single points on those structures. optB88-vdW is close kin to rev-vdW-DF2, so their agreement shows little, and RPBE has no dispersion, so it binds large fragments too weakly. A star marks what is adsorbed. Each fragment is alone in its cell on a clean face, where a film that grows is crowded and rough. Energies are electronic, with no zero-point energy unless they say so. The slab is Ir150, with its lowest 100 atoms held, in a cell of 1.61 nm² by 30 Å, with a dipole correction. Its k-mesh is 2×2 shifted for structures and 3×3 shifted for energies, which are extrapolated from a Gaussian smearing of 0.2 eV. Each energy had a search for lower electronic states. rev-vdW-DF2's also tested for a magnet, and the other methods have spin only where it found one. Wavenumbers are with the slab held still, so by the reduced mass the stretch of a bond to one of its atoms is too low, by up to about half where that atom is much the lighter. Reactants and products are each at their lowest found, and apart, from runs that aren't among those timed here. For a metal complex that any cycle doses, a whole silane, H2, O2, O3 and N2O, that is only among the forms in which it lands from the gas. Free molecules and solids were relaxed in rev-vdW-DF2 too, in cells and meshes of their own, and each method has one cutoff for them and the slab. Atoms count as bonded within 1.22 times the sum of their covalent radii plus 0.1 Å, and hollows of different stacking aren't told apart.", "search": "The learned potential PET-MAD began 32 scans, and refined the lowest. Another learned potential climbed from 32 copies of the lowest tops. DFT tried 3 of the lowest paths, and a lower one may exist. Moves between sites and conformers are taken to be faster than the step. One calculator jumped between all these structures, which is the likely cause of any warning on its trajectory's energy.", "known_errors": ["Against 15 barriers of small molecules on Ru, Rh, Ir and NiAl, derived from measurements (three are those of functionals that match molecular beams, one of them RPBE), the mean absolute error was 0.41 eV (46% of the mean size) in rev-vdW-DF2, 0.50 (55%) in r²SCAN+rVV10, 0.35 (39%) in optB88-vdW and 0.16 (18%) in RPBE. On average rev-vdW-DF2 put the 7 from the gas 0.56 eV (77%) too low, the 5 splittings on the surface 0.29 eV (31%) too low and the 3 recombinations 0.28 eV (22%) too high. In rev-vdW-DF2, 29 differences between them of over 0.2 eV (0.87 on average) were 58% off, and 86% had the right sign. So rev-vdW-DF2 missed our pass mark (0.2 eV and 25%, with differences under 50% off and 85% right in sign). RPBE met it. Trends between faces are barely tested. No measured case had a halogen, a precursor or a large ligand, or was on Mo or a silicide.", "In all 26 whole reactions that were checked against tabulated enthalpies (of metal halides, carbonyls and RuO₄), all four methods put the way from the gaseous precursor to the film too far uphill, by a mean 1.6 to 1.9 eV a molecule (47% to 57% of the mean size). Their spread doesn't show this error, and how it's shared among the steps is unknown.", "A random 162 steps were searched again on PET-MAD alone, about three times as hard and from another seed. In rev-vdW-DF2 its top was over 0.1 eV lower (about 14% of a typical barrier) in 24, and that much higher in 11. Only 10 of the lower ones were converged saddles that lead to the products, and those were at most 0.5 eV lower.", "As a test of the program alone, VASP made r²SCAN+rVV10 single points on the same structures for 1099 steps of smaller fragments without spin. Its barriers differed from our DFT code's by a mean 0.004 eV (0.6% of their mean size), and by at most 0.03."], "outcome": "The top is a saddle that was converged on DFT's forces, with a negative curvature along its mode. DFT relaxations from its two sides gave the structures before and after it. Those could stop at 0.05 eV/Å, so either may be a shelf and no true minimum. It's the highest point of a path of several stages, not all of which DFT followed.", "top_above_the_reactants_eV": {"rev-vdW-DF2": 1.16, "r²SCAN+rVV10": 1.17, "optB88-vdW": 1.21, "RPBE": 1.47, "range": "0.31 eV, 25% of their mean size (0.05 eV without RPBE)"}, "top_above_the_free_molecule_eV": {"rev-vdW-DF2": -1.83, "r²SCAN+rVV10": -2.4, "optB88-vdW": -1.79, "RPBE": 0.5, "range": "2.90 eV, 178% of their mean size (0.61 eV without RPBE)", "signs": "differ, but only by RPBE's"}, "reaction_energy_eV": {"rev-vdW-DF2": 0.35, "r²SCAN+rVV10": 0.35, "optB88-vdW": 0.43, "RPBE": 0.48, "range": "0.13 eV, 32% of their mean size (0.08 eV without RPBE)", "signs": "agree"}, "rates": {"about": "By transition-state theory, at kT/h over the highest in free energy of the top and the two sides, with no tunnelling, diffusion or count of equivalent paths. Where two fragments meet, a constant is per site, and is to be multiplied by both coverages. The adsorbate's atoms vibrate harmonically on a rigid slab, with imaginary modes and those under 50 cm⁻¹ raised to that, which understates the entropy of what is loosely bound.", "°C": [200, 300, 400], "forward": {"rev-vdW-DF2_zero_point_change_to_the_top_eV": -0.06, "rev-vdW-DF2_prefactor_over_the_top_at_300_°C_per_s": "2.2e+12", "log10_rate_constant_per_s": {"rev-vdW-DF2": [0.5, 2.6, 4.1], "r²SCAN+rVV10": [0.5, 2.6, 4.0], "optB88-vdW": [0.0, 2.2, 3.7], "RPBE": [-2.7, -0.1, 1.8], "range": [3.2, 2.7, 2.3], "range_without_RPBE": [0.5, 0.4, 0.4]}}, "backward": {"rev-vdW-DF2_zero_point_change_to_the_top_eV": -0.02, "rev-vdW-DF2_prefactor_over_the_top_at_300_°C_per_s": "3.2e+12", "log10_rate_constant_per_s": {"rev-vdW-DF2": [4.0, 5.5, 6.6], "r²SCAN+rVV10": [4.0, 5.5, 6.5], "optB88-vdW": [4.3, 5.8, 6.8], "RPBE": [2.2, 4.0, 5.3], "range": [2.1, 1.8, 1.5], "range_without_RPBE": [0.3, 0.3, 0.3]}}, "from_the_gas": {"about": "Of an ideal gas that is trapped at every collision, and then either leaves or takes this step, on 15 sites a nm².", "collisions_per_site_and_s_at_10_Pa": [4300.0, 3900.0, 3600.0], "log10_chance_per_collision": {"rev-vdW-DF2": [0.0, 0.0, 0.0], "r²SCAN+rVV10": [0.0, 0.0, 0.0], "optB88-vdW": [0.0, 0.0, 0.0], "RPBE": [-11.4, -10.4, -9.7], "range": [11.4, 10.4, 9.7], "range_without_RPBE": [0.0, 0.0, 0.0]}}}, "in_rev-vdW-DF2": {"apart": {"Ir(acac)(CO)2*": "Ir to 3 Ir; C to 1 Ir (×2)", "Ir(CO)2*": "Ir to 3 Ir", "acac*": "O to 1 Ir (×2); C to 1 Ir (×2)"}, "along_the_path": {"before": {"eV_against_the_top_on_the_structures_mesh": -0.13, "parting_Ir1–O7_Å": 2.12, "bonded": "Ir to 3 Ir; C to 1 Ir (×2); O to 1 Ir (×2)"}, "top": {"eV_against_the_top_on_the_structures_mesh": 0.0, "parting_Ir1–O7_Å": 2.51, "bonded": "Ir to 3 Ir; C to 1 Ir (×2); O to 1 Ir (×2)"}, "after": {"eV_against_the_top_on_the_structures_mesh": -0.7, "parting_Ir1–O7_Å": 3.63, "bonded": "Ir to 3 Ir; C to 1 Ir (×2); O to 1 Ir (×2)"}}, "at_the_top": {"bonds_to_the_slab_Å": {"Ir1–Ir(s)": [2.65, 2.68, 2.97], "C6–Ir(s)": [2.2], "O7–Ir(s)": [2.06], "C8–Ir(s)": [2.1], "O15–Ir(s)": [2.13]}, "own_bonds_Å": {"C2–C6": 1.52, "C6–O7": 1.39, "C6–C8": 1.55, "C8–C10": 1.5, "C10–C11": 1.5, "C10–O15": 1.25, "Ir1–C16": 1.82, "C16–O17": 1.16, "Ir1–C18": 1.88, "C18–O19": 1.16}, "bader_charge_e": -0.37, "bader_charges_e": {"Ir1": 0.48, "C2": 0.03, "C6": 0.44, "O7": -0.98, "C8": -0.12, "C10": 0.85, "C11": 0.01, "O15": -1.06, "C16": 0.97, "O17": -1.09, "C18": 0.97, "O19": -1.1}, "work_function_eV": {"clean": 5.75, "with_it": 4.94}, "d_band_centre_of_the_bonded_atoms_when_clean_eV": -2.13, "largest_move_of_a_slab_atom_Å": 0.14, "wavenumbers_cm-1": "40i 34 41 49 60 79 95 99 104 118 145 153 198 205 238 247 280 334 368 385 411 426 444 473 514 538 557 561 613 671 758 845 880 943 976 989 1009 1085 1097 1166 1254 1331 1343 1397 1408 1412 1426 1521 1967 2015 2908 2943 2960 2997 3001 3035 3061", "structure_Å": "Ir1 0.00 0.00 2.27; C2 -4.44 0.99 3.21; H3 -3.92 1.10 4.18; H4 -5.38 1.57 3.24; H5 -4.69 -0.07 3.07; C6 -3.55 1.48 2.08; O7 -2.39 0.71 1.99; C8 -3.19 2.98 2.07; H9 -3.99 3.54 2.58; C10 -1.89 3.27 2.76; C11 -1.90 3.51 4.23; H12 -2.48 2.73 4.75; H13 -2.42 4.47 4.43; H14 -0.88 3.56 4.63; O15 -0.78 3.35 2.19; C16 1.66 -0.31 2.95; O17 2.69 -0.54 3.44; C18 -0.88 -0.89 3.67; O19 -1.40 -1.47 4.52; Ir(s) -0.37 -1.42 0.03; Ir(s) -1.74 0.92 0.05; Ir(s) 1.02 1.02 0.05; Ir(s) -4.47 1.05 0.13; Ir(s) -3.14 3.41 0.02; Ir(s) -0.40 3.39 0.08"}}, "notes": ["Whatever has over nine atoms other than H is in a wider cell than the rest. Each energy is taken against its own cell's clean slab."], "run_times": ["a search for a fragment's poses with the learned potential PET-MAD (169 atoms): 3,458 s on 16 vCPUs (AMD EPYC).", "a search for a step's saddles with the learned potential PET-MAD (169 atoms): 4,315 s on 16 vCPUs (AMD EPYC).", "rev-vdW-DF2 search for a saddle and its ends in our DFT code, with the learned potential PET-MAD choosing the steps (169 atoms): 4,379 s on 16 vCPUs (AMD EPYC).", "rev-vdW-DF2 relaxation of a slab in our DFT code (150 atoms): 177 s on 16 vCPUs (AMD EPYC).", "a run of our DFT code that needed more memory, 2 runs (150 to 169 atoms): 260 to 421 s each on 16 vCPUs (AMD EPYC).", "rev-vdW-DF2 single point on a slab in our DFT code, with a search for lower electronic states, 2 runs (150 to 169 atoms): 962 to 1,070 s each on 32 vCPUs (AMD EPYC).", "r²SCAN+rVV10 single point on a slab in our DFT code, with a search for lower electronic states, 2 runs (150 to 169 atoms): 475 to 954 s each on 16 vCPUs (AMD EPYC).", "optB88-vdW single point on a slab in our DFT code, with a search for lower electronic states, 2 runs (150 to 169 atoms): 189 to 341 s each on 16 vCPUs (AMD EPYC).", "RPBE single point on a slab in our DFT code, with a search for lower electronic states, 2 runs (150 to 169 atoms): 123 to 374 s each on 16 vCPUs (AMD EPYC).", "rev-vdW-DF2 single point on a slab in our DFT code, with a search for lower electronic states (150 atoms): 111 s on 16 vCPUs (AMD EPYC).", "searches for saddles and their ends with a learned potential, and not DFT (169 atoms): 21 s on one shared H100.", "rev-vdW-DF2 force constants of an adsorbate by finite differences in our DFT code, 4 runs (169 atoms): 2,097 to 2,907 s each on 16 vCPUs (AMD EPYC)."]}